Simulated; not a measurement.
{"formula": "Y2MnC2", "space_group": "C2/m", "property": "Bader charges", "method": {"name": "r²SCAN, with Bader's analysis of the density", "program": "our DFT code", "known_error": "In our tests on over 100 crystals, our DFT code's and VASP's mean charges of an element differed by 0.01 e in the median, and by about 0.3 e at most, in perchlorates, where our DFT code's match a calculation with all the electrons."}, "notes": ["Sites are numbered by element in the order of the structure's list, and are given only where an element's atoms differ by 0.05 e or more.", "A Bader charge is not an oxidation state: in a salt it's usually smaller, and in an alloy it also counts how the atoms share the space.", "Our own script averages the atoms' charges, and gives any maximum of the density on a bond between two like atoms of a non-metal or metalloid to those atoms.", "Electrons between the atoms, as in an electride, count as an atom's unless the density has a maximum there.", "The remaining notes are on the crystal's structure and ground state.", "r²SCAN can give a metal moments that are too large, or that the real one lacks, and can choose the wrong order."], "caution": "The crystal's structure or ground state is in some doubt; see the notes after the results.", "structure": {"cell": {"a": 11, "b": 5.083, "c": 6.734, "beta": 119.59}, "sites": [["Y", "4i", 0.0323, 0, 0.2712], ["Y", "4i", 0.3211, 0, 0.8905], ["Mn", "4i", 0.3683, 0, 0.3722], ["C", "4i", 0.1855, 0, 0.1117], ["C", "4i", 0.4861, 0, 0.709]], "relaxed_in": "r²SCAN", "starting_structure": "a calculated one from the Alexandria database"}, "values": {"mean_charges_e": {"Y": 1.69, "Mn": 0.42, "C": -1.91}, "charges_of_unlike_sites_e": {"Y1": 1.64, "Y2": 1.74, "C1": -1.99, "C2": -1.82}, "mean_basin_volumes_Å3": {"Y": 15.6, "Mn": 16.8, "C": 16.9}}, "ground_state": {"method": "r²SCAN", "program": "our DFT code", "energy_above_hull_meV_per_atom": 30, "magnetic_order": "antiferromagnetic"}, "notes_on_the_results": {"notes": ["The remaining notes are on the crystal's structure and ground state.", "Another structure of this formula, one built by analogy with a form of Y₂ReC₂, in space group Pnma, lies 6 meV per atom below the crystal."]}, "run_times": {"this_property": ["Our DFT code, r²SCAN single point with Bader charges (20 atoms, 280 k-points, spin-polarised): 45 s on 16 vCPUs (AMD EPYC)."]}}